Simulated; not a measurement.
{"formula": "C4H5N3BrCl", "space_group": "P-1", "property": "relaxed structure and formation energy", "method": {"name": "r²SCAN+rVV10", "program": "dft", "known_error": "On molecular and organic crystals with hydrogen in our tests, none with a Hubbard U, it put 14 formation energies 0.1 eV per atom below their measured enthalpies, and made volumes 5% too small, on average. Its competing phases and elements may have used any of our builds. Put on one zero, their energies agreed within 0.13 meV per atom in nine of ten, but about one magnetic run in fifty ended in another state."}, "notes": ["The hull is built from a list of measured and predicted phases of these elements, in the same method. Most of those were relaxed by a learned potential and then loosely by DFT, which in a few left the potential's cell as it was.", "The formation energy leaves out zero-point energy, which matters with so much hydrogen, and in our tests those of compounds rich in N–H bonds lay 0.06 to 0.19 eV per atom below their measured enthalpies.", "The cohesive energy is relative to free atoms, and not to free molecules.", "An organic compound can lie far above the hull and still keep, since its bonds change only over high barriers.", "A label such as C1 counts that element's sites, in the structure's order.", "The formation energy is relative to graphite, H₂ molecules, N₂ molecules, solid Br₂ and Cl₂ molecules.", "Our list of phases has no other structure of this formula, so none was compared.", "In a crystal of molecules, the gap in r²SCAN+rVV10 was typically 35 to 45% narrower than by G₀W₀ in our tests."], "values": {"formation_energy_eV_per_atom": -0.178, "energy_above_hull_meV_per_atom": 197, "cohesive_energy_eV_per_atom": 4.44, "band_gap_eV": 2.54, "gap_is_direct": false, "least_direct_gap_eV": 2.56, "density_g_per_cm3": 2.15, "volume_Å3_per_atom": 11.63, "magnetic_order": "none", "dimensions_of_bonding": 0, "is_polar": false, "nearest_neighbours_Å": {"H–N": 1.01, "C–H": 1.08, "C–N": 1.32, "C–C": 1.37, "C–Br": 1.88, "H–Cl": 1.95}, "neighbours": {"C1": "2 C at 1.37 and 1.40 Å (117° apart) and 1 Br at 1.88 Å", "C2 and C3": "1 H at 1.08 to 1.09 Å, 1 N at 1.32 to 1.34 Å and 1 C at 1.37 to 1.40 Å (N–C–C 119 to 122°)", "C4": "3 N (1 at 1.32, 1 at 1.34 and 1 at 1.36 Å)", "H1 and H2": "1 C at 1.08 to 1.09 Å", "H3": "1 N at 1.01 Å, facing 1 Cl at 2.45 Å (N–H···Cl 128°)", "H4": "1 N at 1.03 Å, facing 1 N at 1.93 Å (N–H···N 175°)", "H5": "1 N at 1.06 Å, facing 1 Cl at 1.95 Å (N–H···Cl 174°)", "N1": "2 C at 1.32 and 1.34 Å (119° apart)", "N2": "2 H at 1.01 and 1.03 Å (118° apart) and 1 C at 1.32 Å", "N3": "1 H at 1.06 Å and 2 C at 1.34 and 1.36 Å (C–N–C 121°)", "Br": "1 C at 1.88 Å", "Cl": "1 H at 1.95 Å"}, "lowest_mixture_of_other_formulas": [{"formula": "NH4Cl", "space_group": "P-43m", "share_of_atoms": 0.429, "formation_energy_eV_per_atom": -0.706, "structure_is_from": "the Materials Project"}, {"formula": "C", "share_of_atoms": 0.286}, {"formula": "NH4Br3", "space_group": "Pnma", "share_of_atoms": 0.143, "formation_energy_eV_per_atom": -0.467, "structure_is_by_analogy": true}, {"formula": "N2", "space_group": "P4_2/mnm", "share_of_atoms": 0.125, "formation_energy_eV_per_atom": -0.047, "structure_is_from": "the Materials Project"}, {"formula": "Br2", "share_of_atoms": 0.018}], "energy_above_that_mixture_meV_per_atom": 197}, "measured": ["The calculation began from the structure of COD 2005187 (Prince and Turnbull, Acta Crystallographica C, 1996, doi:10.1107/S0108270195016751).", "Measured: volume 11.97 Å³/atom (158 K, diffraction)."], "structure": {"cell": {"a": 5.813, "b": 7.136, "c": 8.282, "alpha": 91.5, "beta": 102.03, "gamma": 103.62}, "sites": [["C", "2i", 0.0219, 0.3537, 0.2814], ["C", "2i", 0.0319, 0.743, 0.5814], ["C", "2i", 0.1607, 0.6712, 0.8583], ["C", "2i", 0.4248, 0.8746, 0.7208], ["H", "2i", 0.1035, 0.2702, 0.5339], ["H", "2i", 0.1431, 0.6048, 0.972], ["H", "2i", 0.2165, 0.0013, 0.1743], ["H", "2i", 0.3177, 0.9555, 0.3795], ["H", "2i", 0.5248, 0.7906, 0.9603], ["N", "2i", 0.2495, 0.8544, 0.5825], ["N", "2i", 0.3546, 0.0205, 0.2757], ["N", "2i", 0.379, 0.7845, 0.8575], ["Br", "2i", 0.3267, 0.5186, 0.2819], ["Cl", "2i", 0.1919, 0.2127, 0.8663]], "relaxed_in": "r²SCAN+rVV10", "before_relaxation": {"source": "a measured one from the Crystallography Open Database", "space_group": "P-1", "cell": {"a": 5.894, "b": 7.234, "c": 8.307, "alpha": 90.68, "beta": 102.81, "gamma": 103.45}, "sites": [["C", "2i", 0.0094, 0.3453, 0.2813], ["C", "2i", 0.044, 0.746, 0.5823], ["C", "2i", 0.164, 0.6724, 0.8557], ["C", "2i", 0.4253, 0.8732, 0.7243], ["H", "2i", 0.07, 0.268, 0.506], ["H", "2i", 0.13, 0.627, 0.943], ["H", "2i", 0.201, 0.037, 0.211], ["H", "2i", 0.35, 0.938, 0.357], ["H", "2i", 0.48, 0.78, 0.928], ["N", "2i", 0.2558, 0.8555, 0.5837], ["N", "2i", 0.3524, 0.0175, 0.2679], ["N", "2i", 0.3807, 0.7832, 0.8575], ["Br", "2i", 0.3136, 0.5096, 0.2871], ["Cl", "2i", 0.1924, 0.2099, 0.8635]]}}, "notes_on_the_results": {"notes": ["DFT reaches this structure both by itself and after a learned potential has taken the relaxation's first steps. No distortion of lower symmetry was looked for, except any that an order of spins or orbitals brings, so the crystal may be unstable against one.", "The strongest bonds, judged by their lengths, form separate C₄H₅N₃Br groups and single Cl atoms, and the shortest contact between those is H–N at 1.93 Å. That joins two of one kind of part, and not parts of different kinds. Between atoms other than H it is N–N at 2.95 Å.", "No moments survive from a start with parallel spins.", "The band gap is indirect, from the zone-boundary point k = (0, 0.5, 0) to the zone-boundary point k = (0, 0.5, −0.5). The least direct gap lies at the zone-boundary point k = (0, 0.5, −0.5). Here k is in the reciprocal axes of the conventional cell."]}, "run_times": {"relaxation_and_ground_state": ["The learned potential PET-MAD, first guess at the structure, which DFT may not use (28 atoms): 22 s on 4 vCPUs (AMD EPYC).", "r²SCAN+rVV10 single point, 2 runs (28 atoms, spin-polarised): 8 s (36 k-points) and 9 s (32 k-points) on 16 vCPUs (AMD EPYC).", "r²SCAN+rVV10 relaxation, 4 runs (28 atoms): from 10 s (24 k-points, 6 steps) to 19 s (32 k-points, 12 steps) on 16 vCPUs (AMD EPYC), summing to 55 s.", "r²SCAN+rVV10 single point with band energies, 2 runs (28 atoms, 36 k-points): 7 s (bands at 14 k-points) and 10 s (bands at 118 k-points) on 16 vCPUs (AMD EPYC).", "Together these used 25 vCPU-minutes."]}}